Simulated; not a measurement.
{"formula": "AuSO4", "space_group": "P-1", "property": "phonon spectrum", "method": {"name": "harmonic phonons by finite displacements in r²SCAN+rVV10", "program": "The DFT code for the forces and phonopy 4.13 for the dynamical matrices, with our own scripts for the force constants, their interpolation and the sums", "known_error": "In our tests of r²SCAN on insulators without moments, the highest optical frequency at Γ, without any longitudinal shift, was typically 1.3% from the measured one (91 crystals) and the entropy at 298 K 1.2% (62), with nine in ten within about 6 and 4%, but one soft polar mode was 30% too low. Those tests had phonopy's usual interpolation, and not this one, which hasn't been tested against measurement. It's least sure for the softest sound waves, which it can make too stiff or too soft, and so for the displacements, above all in layers, chains or molecules."}, "notes": ["The force constants are from frozen waves at 8 distinct wavevectors, on a superlattice that is at least 9 Å across. One further wave was calculated apart, and the interpolation doesn't use it.", "The LO–TO splitting is from Born charges and ε∞ found by perturbation theory with r²SCAN.", "The optical frequencies at Γ are without the shift of the longitudinal modes.", "The sums over the modes are given whether or not the crystal survives to each temperature, and leave out anharmonicity and thermal expansion.", "An instability between the calculated wavevectors could be missed, as could a weak one to a uniform strain.", "The Debye temperature is that of a Debye spectrum with the same mean frequency, and can lie far from the usual one, which rests on the sound waves.", "Wavevectors q are in the reciprocal axes of the conventional cell.", "The values leave out spin–orbit coupling."], "caution": "Some of these results are doubtful; see the notes after them.", "structure": {"cell": {"a": 4.756, "b": 4.938, "c": 8.266, "alpha": 72.98, "beta": 73.05, "gamma": 68.97}, "sites": [["Au", "1a", 0, 0, 0], ["Au", "1h", 0.5, 0.5, 0.5], ["S", "2i", 0.1636, 0.4146, 0.2627], ["O", "2i", 0.1271, 0.736, 0.2266], ["O", "2i", 0.1486, 0.6412, 0.6918], ["O", "2i", 0.2821, 0.2832, 0.431], ["O", "2i", 0.3495, 0.2614, 0.1277]], "relaxed_in": "r²SCAN+rVV10", "starting_structure": "a calculated one from the Alexandria database"}, "values": {"has_imaginary_modes": false, "highest_frequency_cm-1": 1301, "optical_frequencies_at_gamma_cm-1": [55, 69, 82, 112, 117, 132, 165, 173, 196, 200, 269, 273, 319, 339, 378, 384, 411, 537, 541, 545, 569, 617, 644, 651, 683, 871, 904, 915, 936, 1036, 1053, 1274, 1281], "highest_longitudinal_frequency_at_gamma_cm-1": 1298, "frequencies_at_zone_boundary_cm-1": {"q = (1/2, 1/2, 0)": [18, 46, 67, 75, 95, 96, 111, 127, 130, 141, 188, 208, 216, 254, 266, 314, 328, 380, 390, 412, 533, 543, 547, 568, 613, 658, 660, 685, 884, 916, 920, 932, 1039, 1073, 1287, 1293], "q = (0, 0, 1/2)": [22, 29, 33, 48, 64, 72, 114, 120, 152, 161, 168, 187, 207, 263, 276, 311, 359, 370, 391, 404, 538, 546, 554, 556, 620, 646, 660, 677, 873, 902, 926, 936, 1052, 1060, 1278, 1279], "q = (0, 1/2, 1/2)": [25, 38, 48, 59, 60, 88, 108, 110, 153, 166, 168, 196, 199, 267, 273, 324, 336, 378, 383, 416, 537, 542, 548, 568, 611, 647, 652, 687, 875, 898, 917, 933, 1046, 1070, 1287, 1296], "q = (0, 1/2, 0)": [28, 34, 46, 51, 62, 74, 107, 141, 142, 158, 170, 191, 209, 266, 277, 305, 354, 373, 395, 403, 540, 545, 550, 556, 614, 645, 661, 681, 875, 900, 914, 934, 1050, 1058, 1291, 1292], "q = (1/2, 0, 0)": [30, 48, 59, 59, 64, 92, 121, 128, 135, 158, 166, 215, 218, 251, 280, 296, 348, 364, 395, 402, 538, 546, 550, 555, 616, 659, 664, 677, 879, 917, 925, 945, 1049, 1051, 1281, 1286], "q = (1/2, 0, 1/2)": [36, 47, 61, 71, 72, 92, 110, 129, 132, 139, 190, 209, 217, 254, 258, 316, 335, 374, 384, 414, 533, 535, 549, 571, 619, 657, 659, 681, 876, 922, 923, 950, 1036, 1065, 1281, 1287], "q = (1/2, 1/2, 1/2)": [42, 46, 51, 60, 68, 120, 127, 128, 137, 143, 167, 212, 216, 250, 274, 312, 345, 367, 396, 407, 535, 546, 547, 556, 615, 660, 669, 677, 883, 918, 920, 929, 1055, 1058, 1287, 1294]}, "dispersion_cm-1": {"(ζ, 0, 0)": {"ζ = 0": [0, 0, 0, 55, 69, 82, 113, 117, 132, 165, 174, 196, 200, 273, 276, 322, 339, 378, 384, 411, 537, 541, 549, 570, 617, 644, 651, 686, 897, 904, 930, 936, 1036, 1053, 1274, 1281], "ζ = 1/4*": [24, 32, 45, 58, 69, 86, 106, 127, 140, 152, 180, 194, 226, 243, 284, 311, 349, 365, 392, 406, 538, 543, 549, 564, 627, 637, 668, 679, 890, 913, 923, 939, 1044, 1053, 1278, 1283], "ζ = 1/2": [30, 48, 59, 59, 64, 92, 121, 128, 135, 158, 166, 215, 218, 251, 280, 296, 348, 364, 395, 402, 538, 546, 550, 555, 616, 659, 664, 677, 879, 917, 925, 945, 1049, 1051, 1281, 1286]}, "(0, ζ, 0)": {"ζ = 0": [0, 0, 0, 55, 69, 82, 112, 117, 135, 165, 173, 196, 200, 270, 273, 319, 339, 377, 384, 411, 537, 541, 546, 573, 617, 645, 651, 686, 872, 904, 915, 936, 1053, 1060, 1281, 1286], "ζ = 1/4*": [14, 27, 39, 54, 59, 88, 108, 124, 142, 167, 170, 190, 204, 267, 275, 311, 348, 376, 389, 408, 538, 543, 547, 565, 616, 644, 656, 684, 875, 902, 914, 933, 1051, 1060, 1285, 1290], "ζ = 1/2": [28, 34, 46, 51, 62, 74, 107, 141, 142, 158, 170, 191, 209, 266, 277, 305, 354, 373, 395, 403, 540, 545, 550, 556, 614, 645, 661, 681, 875, 900, 914, 934, 1050, 1058, 1291, 1292]}, "(0, 0, ζ)": {"ζ = 0": [0, 0, 0, 56, 69, 82, 113, 117, 133, 165, 174, 196, 200, 269, 273, 323, 339, 378, 384, 412, 537, 541, 547, 573, 617, 646, 651, 683, 873, 904, 924, 936, 1053, 1060, 1276, 1281], "ζ = 1/4*": [11, 20, 31, 48, 59, 86, 110, 122, 137, 166, 171, 191, 204, 265, 276, 315, 349, 375, 387, 409, 538, 544, 547, 567, 618, 646, 655, 681, 873, 903, 925, 936, 1052, 1060, 1277, 1280], "ζ = 1/2": [22, 29, 33, 48, 64, 72, 114, 120, 152, 161, 168, 187, 207, 263, 276, 311, 359, 370, 391, 404, 538, 546, 554, 556, 620, 646, 660, 677, 873, 902, 926, 936, 1052, 1060, 1278, 1279]}}, "density_of_states": {"bin_width_cm-1": 100, "percent_of_modes": [16, 16, 9, 11, 3, 11, 11, 0, 3, 8, 6, 0, 6, 0]}, "mean_frequency_cm-1": 471, "mean_frequency_by_element_cm-1": {"Au": 112, "S": 648, "O": 516}, "debye_temperature_of_the_mean_frequency_K": 903, "widest_gap_cm-1": 187, "branch_groups": [{"branches": 20, "range_cm-1": [0, 416], "kinetic_energy_percent": {"O": 60, "Au": 29, "S": 11}}, {"branches": 4, "range_cm-1": [532, 577], "kinetic_energy_percent": {"O": 81, "S": 18}}, {"branches": 4, "range_cm-1": [611, 697], "kinetic_energy_percent": {"O": 81, "S": 17}}, {"branches": 4, "range_cm-1": [871, 950], "kinetic_energy_percent": {"O": 77, "S": 23}}, {"branches": 2, "range_cm-1": [1036, 1087], "kinetic_energy_percent": {"O": 66, "S": 34}}, {"branches": 2, "range_cm-1": [1274, 1301], "kinetic_energy_percent": {"O": 59, "S": 41}}], "zero_point_energy_meV_per_atom": 87.5, "vibrational_free_energy_meV_per_atom": {"50 K": 87, "100 K": 84, "200 K": 72, "298 K": 54, "600 K": -35, "1000 K": -203}, "vibrational_entropy_J_per_K_mol_atoms": {"50 K": 3.4, "100 K": 7.8, "200 K": 15.0, "298 K": 21.0, "600 K": 34.4, "1000 K": 46.0}, "isochoric_heat_capacity_J_per_K_mol_atoms": {"50 K": 4.6, "100 K": 8.2, "200 K": 13.1, "298 K": 16.5, "600 K": 21.6, "1000 K": 23.5}, "isochoric_specific_heat_at_298_K_J_per_g_K": 0.338, "mean_on_site_force_constant_N_per_m": {"Au": 300, "S": 1104, "O": 359}, "rms_displacement_along_one_axis_at_298_K_Å": {"Au": 0.129, "S": 0.124, "O": 0.151}, "rms_displacement_along_one_axis_at_0_K_Å": {"Au": 0.038, "S": 0.045, "O": 0.065}, "rms_displacement_by_axis_at_298_K_Å": {"Au": {"a": 0.118, "b": 0.133, "c": 0.128}, "S": {"a": 0.107, "b": 0.124, "c": 0.124}, "O": {"a": 0.137, "b": 0.147, "c": 0.148}}}, "ground_state": {"method": "r²SCAN+rVV10", "program": "dft", "energy_above_hull_meV_per_atom": 61, "magnetic_order": "none"}, "notes_on_the_results": {"notes": ["For the interpolation, each force constant, apart from the dipoles' part, which is summed by Ewald's method, is shared among its pair's periodic images, with weights that fall as the seventh power of their distance, and the shares are then adjusted to meet Born and Huang's conditions of rotational invariance and zero stress. That leaves the modes at the superlattice's own wavevectors as they were calculated.", "Calculated apart, the lowest mode is 16 cm⁻¹ at q = (1/8, 1/8, 0), where the interpolation gives 14.", "The zone's boundary is listed only where a wave doubles the cell. The softest mode there has 73% of its kinetic energy on Au and 22% on O.", "The displacements are rough, since they rest on long waves that slide layers, chains or molecules past one another.", "The dispersion's lines are in the reciprocal axes of the conventional cell, and run from Γ up to the wave that doubles the primitive cell. A point with * is interpolated, which is least sure for the lowest branches, and can make a real mode imaginary, or an imaginary one real. At ζ = 0 the longitudinal modes have their shift for that direction. On a superlattice under 10 Å across, a low mode with * can be off by half or more, as one was in our test of HfVGe.", "The remaining notes are on the crystal's structure and ground state.", "The crystal lies 61 meV per atom above another structure of this formula, a measured one (COD 1510264) in space group Pbca.", "In r²SCAN+rVV10, a gap as narrow as this crystal's is often half the real one, or less."]}, "run_times": {"this_property": ["r²SCAN+rVV10 single point, 197 runs: from 9 s (12 atoms, 384 k-points) to 5.7 min (96 atoms, 40 k-points) on 16 vCPUs, summing to 2.2 h.", "r²SCAN DFPT permittivity and Born charges with their ground state (12 atoms, 224 k-points, further k-points of its own for the field's response): 58 s on 16 vCPUs (AMD EPYC).", "phonopy, phonon spectrum and thermal properties from given force constants (12 atoms): 5 s on 4 vCPUs (AMD EPYC).", "phonopy, phonon spectrum and thermal properties from given force constants (12 atoms): 99 s on 1 vCPU (Intel Xeon).", "phonopy, phonon density of states from given force constants (12 atoms): 39 s on 1 vCPU (Intel Xeon).", "phonopy, phonon dispersion from given force constants (12 atoms): 1 s on 1 vCPU (Intel Xeon).", "Together these used 35 vCPU-hours."]}}